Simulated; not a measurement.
{"series": "interstitial O in a stack of Al₂O₃ on Si(001), by its depth at interface 2, the lower (001) face of Si under Al₂O₃", "what_changes": "its depth, and with it the local bonds and strain, and the potential of any built-in field, which in a glass is an accident of this small cell", "about": "These values are gathered from the members' own records, and the series may have further members that aren't given here. A pair of members is compared in the methods that have both. The methods disagree on it if two put it in opposite orders, each by more than any stated margin, and it's otherwise too close to tell if one is within that margin. Signs are counted likewise. A percentage is null where the mean size is within the margin. Agreement between methods doesn't show that they're right.", "quantities": [{"quantity": "the formation energy of charge −2, in eV, with atoms exchanged with their elements and the Fermi level at the valence edge of Si", "methods_and_checks": ["Plane-wave PAW DFT, with waves that fade out about a cutoff of 510 eV and end at 561, the one k-point (¼, ¼, ¼) and 0.01 eV of Gaussian smearing. The meta-GGA r²SCAN and the screened hybrid HSE06 each relaxed all the atoms, at a fixed lattice. Each cell is a periodic stack of 200 to 350 atoms or so, and a charge's images are corrected for in a model of layered dielectrics. Each charge has the lowest form that a search found near that site with the charge kept at the defect. Where a level lies outside the stack's gap, one of its charges is only metastable, and may lie several eV over a form that gives its carrier to the bands. A layer's band edges are calculated apart, in the same functional on a k-mesh, and lined up by the potential at its inner atoms. They are the bulk material's, and lack a thin layer's confinement, though a monolayer's are those of the lone sheet. A crystal's have r²SCAN's shift from spin–orbit coupling, which nothing else has, and a glass's lie in the tails of its bands. Against 10 measured levels of dangling bonds at Si and SiC under SiO₂, HSE06 was 0.58 eV off on average (28% of the gap). That failed our check, as it did no better between like cases than predicting no change. On Si its +1/0 levels were on average 0.31 eV too low (28%), and its 0/−1 levels 0.13 eV too high (12%). On SiC those of a C adatom over a second-layer C, which may not be the measured centre, were 2.01 eV too high (62%). Against 46 measured levels of main-group defects in bulk crystals, placed in the middle of such stacks' channels, HSE06 gave a value for 43, and was 0.13 eV off on average (7% of the gap). That missed our marks, but beat predicting no change between like cases. Against 24 measured levels of transition metals placed likewise, HSE06 was 0.18 eV off on average (13% of the gap). That passed our check. Against 9 measured levels in insulators, which are less surely assigned, HSE06 gave a value for 7, and was 0.54 eV off on average (8% of the insulator's calculated gap), mostly too low. That missed our marks, but beat predicting no change between like cases. Against 36 measured valence offsets at insulators, HSE06 was 0.73 eV off on average (36% of their size), mostly too low. That missed our marks, but beat predicting no change between like cases. HSE06's isotropic hyperfine couplings were a median of 22% from 9 measured ones. That missed our marks, but beat predicting no change between like cases. On Al₂O₃ on Si(001): The disorder of so small a cell leaves a built-in field of about 0.7 V/nm in the film, in HSE06, which shifts its levels with depth."], "members": [{"member": "6.9 Å into the amorphous Al₂O₃ from interface 2, the lower (001) face of Si under Al₂O₃ (started beside O198)", "HSE06": -1.49, "HISS": -1.18, "r²SCAN": -2.39}, {"member": "4.7 Å into the amorphous Al₂O₃ from interface 2, the lower (001) face of Si under Al₂O₃ (started beside O119)", "note": "In HSE06's charge −2 the stack has rebonded well beyond the defect, and an atom over 5 Å away has moved by over 1 Å. Its energy and levels include that rearrangement. A cell of twice the area moves HSE06's energy of charge 0 by -0.16 eV and −2 by -0.35 eV, so the values aren't converged to better than that.", "r²SCAN": -1.58}, {"member": "1.1 Å into the amorphous Al₂O₃ from interface 2, the lower (001) face of Si under Al₂O₃ (started beside O122)", "note": "In charge −2 the atoms ended in different forms in HSE06 and r²SCAN, so part of their difference is one of structure. A cell of twice the area moves HSE06's energy of charge 0 by -0.16 eV and −2 by +0.15 eV, so the values aren't converged to better than that.", "HSE06": -0.92, "HISS": -0.69, "r²SCAN": -1.62}, {"member": "0.3 Å into the Si from interface 2, the lower (001) face of Si under Al₂O₃ (started beside Si24)", "note": "In HSE06's charge −2 the stack has rebonded well beyond the defect, and an atom over 5 Å away has moved by over 1 Å. Its energy and levels include that rearrangement. In HSE06's charge −1 and −2 the defect's rebonding has left Si5 short of a bond, about 5 Å away and 0.5 Å into the Si from interface 2, the lower (001) face of Si under Al₂O₃. In charge −1 an unpaired electron is centred there. A carrier on such an atom counts as staying at the defect, but the place given doesn't follow it there. A cell of twice the area moves HSE06's energy of charge −2 by +0.16 eV, so the values aren't converged to better than that.", "HSE06": -0.82, "HISS": -0.5, "r²SCAN": -1.66}]}, {"quantity": "the level 0/−2, in eV over the valence edge of Si", "methods_and_checks": ["Plane-wave PAW DFT, with waves that fade out about a cutoff of 510 eV and end at 561, the one k-point (¼, ¼, ¼) and 0.01 eV of Gaussian smearing. The meta-GGA r²SCAN and the screened hybrid HSE06 each relaxed all the atoms, at a fixed lattice. Each cell is a periodic stack of 200 to 350 atoms or so, and a charge's images are corrected for in a model of layered dielectrics. Each charge has the lowest form that a search found near that site with the charge kept at the defect. Where a level lies outside the stack's gap, one of its charges is only metastable, and may lie several eV over a form that gives its carrier to the bands. A layer's band edges are calculated apart, in the same functional on a k-mesh, and lined up by the potential at its inner atoms. They are the bulk material's, and lack a thin layer's confinement, though a monolayer's are those of the lone sheet. A crystal's have r²SCAN's shift from spin–orbit coupling, which nothing else has, and a glass's lie in the tails of its bands. Against 10 measured levels of dangling bonds at Si and SiC under SiO₂, HSE06 was 0.58 eV off on average (28% of the gap). That failed our check, as it did no better between like cases than predicting no change. On Si its +1/0 levels were on average 0.31 eV too low (28%), and its 0/−1 levels 0.13 eV too high (12%). On SiC those of a C adatom over a second-layer C, which may not be the measured centre, were 2.01 eV too high (62%). Against 46 measured levels of main-group defects in bulk crystals, placed in the middle of such stacks' channels, HSE06 gave a value for 43, and was 0.13 eV off on average (7% of the gap). That missed our marks, but beat predicting no change between like cases. Against 24 measured levels of transition metals placed likewise, HSE06 was 0.18 eV off on average (13% of the gap). That passed our check. Against 9 measured levels in insulators, which are less surely assigned, HSE06 gave a value for 7, and was 0.54 eV off on average (8% of the insulator's calculated gap), mostly too low. That missed our marks, but beat predicting no change between like cases. Against 36 measured valence offsets at insulators, HSE06 was 0.73 eV off on average (36% of their size), mostly too low. That missed our marks, but beat predicting no change between like cases. HSE06's isotropic hyperfine couplings were a median of 22% from 9 measured ones. That missed our marks, but beat predicting no change between like cases. On Al₂O₃ on Si(001): The disorder of so small a cell leaves a built-in field of about 0.7 V/nm in the film, in HSE06, which shifts its levels with depth."], "members": [{"member": "in charge 0, 5.2 Å into the amorphous Al₂O₃ from interface 2, the lower (001) face of Si under Al₂O₃; in charge −2, 6.9 Å into the amorphous Al₂O₃ from interface 2, the lower (001) face of Si under Al₂O₃ (started beside O198)", "HSE06": -0.92, "HISS": -0.73, "TASK": -1.71, "r²SCAN": -1.29}, {"member": "in charge 0, 0.5 Å into the amorphous Al₂O₃ from interface 2, the lower (001) face of Si under Al₂O₃; in charge −2, 4.7 Å into the amorphous Al₂O₃ from interface 2, the lower (001) face of Si under Al₂O₃ (started beside O119)", "note": "In HSE06's charge −2 the stack has rebonded well beyond the defect, and an atom over 5 Å away has moved by over 1 Å. Its energy and levels include that rearrangement. A cell of twice the area moves HSE06's energy of charge 0 by -0.16 eV and −2 by -0.35 eV, so the values aren't converged to better than that.", "HSE06": 0.7, "HISS": 0.94, "TASK": 0.33, "r²SCAN": 0.4}, {"member": "in charge 0, 0.6 Å into the Si from interface 2, the lower (001) face of Si under Al₂O₃; in charge −2, 1.1 Å into the amorphous Al₂O₃ from interface 2, the lower (001) face of Si under Al₂O₃ (started beside O122)", "note": "In charge −2 the atoms ended in different forms in HSE06 and r²SCAN, so part of their difference is one of structure. A cell of twice the area moves HSE06's energy of charge 0 by -0.16 eV and −2 by +0.15 eV, so the values aren't converged to better than that.", "HSE06": 1.33, "HISS": 1.62, "TASK": 1.04, "r²SCAN": 1.05}, {"member": "in charge 0, 1.9 Å into the Si from interface 2, the lower (001) face of Si under Al₂O₃; in charge −2, 0.3 Å into the Si from interface 2, the lower (001) face of Si under Al₂O₃ (started beside Si24)", "note": "In HSE06's charge −2 the stack has rebonded well beyond the defect, and an atom over 5 Å away has moved by over 1 Å. Its energy and levels include that rearrangement. In HSE06's charge −1 and −2 the defect's rebonding has left Si5 short of a bond, about 5 Å away and 0.5 Å into the Si from interface 2, the lower (001) face of Si under Al₂O₃. In charge −1 an unpaired electron is centred there. A carrier on such an atom counts as staying at the defect, but the place given doesn't follow it there. A cell of twice the area moves HSE06's energy of charge −2 by +0.16 eV, so the values aren't converged to better than that.", "HSE06": 1.15, "HISS": 1.44, "TASK": 0.82, "r²SCAN": 0.81}], "agreement": {"margin": 0.05, "HISS against HSE06": {"on_each_member's_sign": {"agree": 4, "disagree": 0}, "on_each_pair's_order": {"agree": 6, "disagree": 0}, "mean_difference": 0.253, "mean_absolute_difference_as_percent_of_the_mean_size": 24.6, "mean_absolute_difference_in_changes_between_members_as_percent_of_their_mean_size": 4.9}, "TASK against HSE06": {"on_each_member's_sign": {"agree": 4, "disagree": 0}, "on_each_pair's_order": {"agree": 6, "disagree": 0}, "mean_difference": -0.445, "mean_absolute_difference_as_percent_of_the_mean_size": 43.4, "mean_absolute_difference_in_changes_between_members_as_percent_of_their_mean_size": 21.4}, "r²SCAN against HSE06": {"on_each_member's_sign": {"agree": 4, "disagree": 0}, "on_each_pair's_order": {"agree": 6, "disagree": 0}, "mean_difference": -0.322, "mean_absolute_difference_as_percent_of_the_mean_size": 31.5, "mean_absolute_difference_in_changes_between_members_as_percent_of_their_mean_size": 4.3}}}, {"quantity": "the formation energy of charge 0, in eV, with atoms exchanged with their elements", "methods_and_checks": ["Plane-wave PAW DFT, with waves that fade out about a cutoff of 510 eV and end at 561, the one k-point (¼, ¼, ¼) and 0.01 eV of Gaussian smearing. The meta-GGA r²SCAN and the screened hybrid HSE06 each relaxed all the atoms, at a fixed lattice. Each cell is a periodic stack of 200 to 350 atoms or so, and a charge's images are corrected for in a model of layered dielectrics. Each charge has the lowest form that a search found near that site with the charge kept at the defect. Where a level lies outside the stack's gap, one of its charges is only metastable, and may lie several eV over a form that gives its carrier to the bands. A layer's band edges are calculated apart, in the same functional on a k-mesh, and lined up by the potential at its inner atoms. They are the bulk material's, and lack a thin layer's confinement, though a monolayer's are those of the lone sheet. A crystal's have r²SCAN's shift from spin–orbit coupling, which nothing else has, and a glass's lie in the tails of its bands. Against 10 measured levels of dangling bonds at Si and SiC under SiO₂, HSE06 was 0.58 eV off on average (28% of the gap). That failed our check, as it did no better between like cases than predicting no change. On Si its +1/0 levels were on average 0.31 eV too low (28%), and its 0/−1 levels 0.13 eV too high (12%). On SiC those of a C adatom over a second-layer C, which may not be the measured centre, were 2.01 eV too high (62%). Against 46 measured levels of main-group defects in bulk crystals, placed in the middle of such stacks' channels, HSE06 gave a value for 43, and was 0.13 eV off on average (7% of the gap). That missed our marks, but beat predicting no change between like cases. Against 24 measured levels of transition metals placed likewise, HSE06 was 0.18 eV off on average (13% of the gap). That passed our check. Against 9 measured levels in insulators, which are less surely assigned, HSE06 gave a value for 7, and was 0.54 eV off on average (8% of the insulator's calculated gap), mostly too low. That missed our marks, but beat predicting no change between like cases. Against 36 measured valence offsets at insulators, HSE06 was 0.73 eV off on average (36% of their size), mostly too low. That missed our marks, but beat predicting no change between like cases. HSE06's isotropic hyperfine couplings were a median of 22% from 9 measured ones. That missed our marks, but beat predicting no change between like cases. On Al₂O₃ on Si(001): The disorder of so small a cell leaves a built-in field of about 0.7 V/nm in the film, in HSE06, which shifts its levels with depth."], "members": [{"member": "5.2 Å into the amorphous Al₂O₃ from interface 2, the lower (001) face of Si under Al₂O₃ (started beside O198)", "HSE06": 0.36, "HISS": 0.29, "r²SCAN": 0.19}, {"member": "0.5 Å into the amorphous Al₂O₃ from interface 2, the lower (001) face of Si under Al₂O₃ (started beside O119)", "note": "In HSE06's charge −2 the stack has rebonded well beyond the defect, and an atom over 5 Å away has moved by over 1 Å. Its energy and levels include that rearrangement. A cell of twice the area moves HSE06's energy of charge 0 by -0.16 eV and −2 by -0.35 eV, so the values aren't converged to better than that.", "HSE06": -2.16, "HISS": -2.32, "r²SCAN": -2.38}, {"member": "0.6 Å into the Si from interface 2, the lower (001) face of Si under Al₂O₃ (started beside O122)", "note": "In charge −2 the atoms ended in different forms in HSE06 and r²SCAN, so part of their difference is one of structure. A cell of twice the area moves HSE06's energy of charge 0 by -0.16 eV and −2 by +0.15 eV, so the values aren't converged to better than that.", "HSE06": -3.58, "HISS": -3.94, "r²SCAN": -3.72}, {"member": "0.7 Å into the Si from interface 2, the lower (001) face of Si under Al₂O₃ (started beside O142)", "HSE06": -3.83, "HISS": -4.16, "r²SCAN": -4.0}, {"member": "0.7 Å into the Si from interface 2, the lower (001) face of Si under Al₂O₃ (started beside Si6)", "HSE06": -3.83, "HISS": -4.16, "r²SCAN": -4.0}, {"member": "1.9 Å into the Si from interface 2, the lower (001) face of Si under Al₂O₃ (started beside Si24)", "note": "In HSE06's charge −2 the stack has rebonded well beyond the defect, and an atom over 5 Å away has moved by over 1 Å. Its energy and levels include that rearrangement. In HSE06's charge −1 and −2 the defect's rebonding has left Si5 short of a bond, about 5 Å away and 0.5 Å into the Si from interface 2, the lower (001) face of Si under Al₂O₃. In charge −1 an unpaired electron is centred there. A carrier on such an atom counts as staying at the defect, but the place given doesn't follow it there. A cell of twice the area moves HSE06's energy of charge −2 by +0.16 eV, so the values aren't converged to better than that.", "HSE06": -3.12, "HISS": -3.39, "r²SCAN": -3.27}, {"member": "7.7 Å into the Si from interface 2, the lower (001) face of Si under Al₂O₃ (started beside Si49)", "note": "A cell of twice the area moves HSE06's energy of charge 0 by +0.16 eV, so the values aren't converged to better than that.", "HSE06": -2.79, "HISS": -3.05, "r²SCAN": -2.96}], "agreement": {"margin": 0.05, "all methods": {"on_each_member's_sign": {"agree": 7, "disagree": 0}, "on_each_pair's_order": {"agree": 20, "disagree": 0, "too_close_to_tell": 1}}, "HISS against HSE06": {"on_each_member's_sign": {"agree": 7, "disagree": 0}, "on_each_pair's_order": {"agree": 20, "disagree": 0, "too_close_to_tell": 1}, "mean_difference": -0.254, "mean_absolute_difference_as_percent_of_the_mean_size": 9.0, "mean_absolute_difference_in_changes_between_members_as_percent_of_their_mean_size": 7.7}, "r²SCAN against HSE06": {"on_each_member's_sign": {"agree": 7, "disagree": 0}, "on_each_pair's_order": {"agree": 20, "disagree": 0, "too_close_to_tell": 1}, "mean_difference": -0.17, "mean_absolute_difference_as_percent_of_the_mean_size": 6.0, "mean_absolute_difference_in_changes_between_members_as_percent_of_their_mean_size": 1.7}}}, {"quantity": "the level −1/−2, in eV over the valence edge of Si", "methods_and_checks": ["Plane-wave PAW DFT, with waves that fade out about a cutoff of 510 eV and end at 561, the one k-point (¼, ¼, ¼) and 0.01 eV of Gaussian smearing. The meta-GGA r²SCAN and the screened hybrid HSE06 each relaxed all the atoms, at a fixed lattice. Each cell is a periodic stack of 200 to 350 atoms or so, and a charge's images are corrected for in a model of layered dielectrics. Each charge has the lowest form that a search found near that site with the charge kept at the defect. Where a level lies outside the stack's gap, one of its charges is only metastable, and may lie several eV over a form that gives its carrier to the bands. A layer's band edges are calculated apart, in the same functional on a k-mesh, and lined up by the potential at its inner atoms. They are the bulk material's, and lack a thin layer's confinement, though a monolayer's are those of the lone sheet. A crystal's have r²SCAN's shift from spin–orbit coupling, which nothing else has, and a glass's lie in the tails of its bands. Against 10 measured levels of dangling bonds at Si and SiC under SiO₂, HSE06 was 0.58 eV off on average (28% of the gap). That failed our check, as it did no better between like cases than predicting no change. On Si its +1/0 levels were on average 0.31 eV too low (28%), and its 0/−1 levels 0.13 eV too high (12%). On SiC those of a C adatom over a second-layer C, which may not be the measured centre, were 2.01 eV too high (62%). Against 46 measured levels of main-group defects in bulk crystals, placed in the middle of such stacks' channels, HSE06 gave a value for 43, and was 0.13 eV off on average (7% of the gap). That missed our marks, but beat predicting no change between like cases. Against 24 measured levels of transition metals placed likewise, HSE06 was 0.18 eV off on average (13% of the gap). That passed our check. Against 9 measured levels in insulators, which are less surely assigned, HSE06 gave a value for 7, and was 0.54 eV off on average (8% of the insulator's calculated gap), mostly too low. That missed our marks, but beat predicting no change between like cases. Against 36 measured valence offsets at insulators, HSE06 was 0.73 eV off on average (36% of their size), mostly too low. That missed our marks, but beat predicting no change between like cases. HSE06's isotropic hyperfine couplings were a median of 22% from 9 measured ones. That missed our marks, but beat predicting no change between like cases. On Al₂O₃ on Si(001): The disorder of so small a cell leaves a built-in field of about 0.7 V/nm in the film, in HSE06, which shifts its levels with depth."], "members": [{"member": "in charge −1, 0.8 Å into the amorphous Al₂O₃ from interface 2, the lower (001) face of Si under Al₂O₃; in charge −2, 1.1 Å into the amorphous Al₂O₃ from interface 2, the lower (001) face of Si under Al₂O₃ (started beside O122)", "note": "In HSE06 these two charges are never the lowest together. In charge −2 the atoms ended in different forms in HSE06 and r²SCAN, so part of their difference is one of structure. A cell of twice the area moves HSE06's energy of charge 0 by -0.16 eV and −2 by +0.15 eV, so the values aren't converged to better than that.", "HSE06": 0.57, "HISS": 0.79, "TASK": 0.34, "r²SCAN": 0.4}, {"member": "in charge −1, 0.2 Å into the Si from interface 2, the lower (001) face of Si under Al₂O₃; in charge −2, 0.3 Å into the Si from interface 2, the lower (001) face of Si under Al₂O₃ (started beside Si24)", "note": "In HSE06 these two charges are never the lowest together. In HSE06's charge −2 the stack has rebonded well beyond the defect, and an atom over 5 Å away has moved by over 1 Å. Its energy and levels include that rearrangement. In HSE06's charge −1 and −2 the defect's rebonding has left Si5 short of a bond, about 5 Å away and 0.5 Å into the Si from interface 2, the lower (001) face of Si under Al₂O₃. In charge −1 an unpaired electron is centred there. A carrier on such an atom counts as staying at the defect, but the place given doesn't follow it there. A cell of twice the area moves HSE06's energy of charge −2 by +0.16 eV, so the values aren't converged to better than that.", "HSE06": 0.98, "HISS": 1.38, "TASK": 0.81, "r²SCAN": 0.74}], "agreement": {"margin": 0.05, "HISS against HSE06": {"on_each_member's_sign": {"agree": 2, "disagree": 0}, "on_each_pair's_order": {"agree": 1, "disagree": 0}, "mean_difference": 0.31, "mean_absolute_difference_as_percent_of_the_mean_size": 40.0, "mean_absolute_difference_in_changes_between_members_as_percent_of_their_mean_size": 43.9}, "TASK against HSE06": {"on_each_member's_sign": {"agree": 2, "disagree": 0}, "on_each_pair's_order": {"agree": 1, "disagree": 0}, "mean_difference": -0.2, "mean_absolute_difference_as_percent_of_the_mean_size": 25.8, "mean_absolute_difference_in_changes_between_members_as_percent_of_their_mean_size": 14.6}, "r²SCAN against HSE06": {"on_each_member's_sign": {"agree": 2, "disagree": 0}, "on_each_pair's_order": {"agree": 1, "disagree": 0}, "mean_difference": -0.205, "mean_absolute_difference_as_percent_of_the_mean_size": 26.5, "mean_absolute_difference_in_changes_between_members_as_percent_of_their_mean_size": 17.1}}}, {"quantity": "the formation energy of charge −1, in eV, with atoms exchanged with their elements and the Fermi level at the valence edge of Si", "methods_and_checks": ["Plane-wave PAW DFT, with waves that fade out about a cutoff of 510 eV and end at 561, the one k-point (¼, ¼, ¼) and 0.01 eV of Gaussian smearing. The meta-GGA r²SCAN and the screened hybrid HSE06 each relaxed all the atoms, at a fixed lattice. Each cell is a periodic stack of 200 to 350 atoms or so, and a charge's images are corrected for in a model of layered dielectrics. Each charge has the lowest form that a search found near that site with the charge kept at the defect. Where a level lies outside the stack's gap, one of its charges is only metastable, and may lie several eV over a form that gives its carrier to the bands. A layer's band edges are calculated apart, in the same functional on a k-mesh, and lined up by the potential at its inner atoms. They are the bulk material's, and lack a thin layer's confinement, though a monolayer's are those of the lone sheet. A crystal's have r²SCAN's shift from spin–orbit coupling, which nothing else has, and a glass's lie in the tails of its bands. Against 10 measured levels of dangling bonds at Si and SiC under SiO₂, HSE06 was 0.58 eV off on average (28% of the gap). That failed our check, as it did no better between like cases than predicting no change. On Si its +1/0 levels were on average 0.31 eV too low (28%), and its 0/−1 levels 0.13 eV too high (12%). On SiC those of a C adatom over a second-layer C, which may not be the measured centre, were 2.01 eV too high (62%). Against 46 measured levels of main-group defects in bulk crystals, placed in the middle of such stacks' channels, HSE06 gave a value for 43, and was 0.13 eV off on average (7% of the gap). That missed our marks, but beat predicting no change between like cases. Against 24 measured levels of transition metals placed likewise, HSE06 was 0.18 eV off on average (13% of the gap). That passed our check. Against 9 measured levels in insulators, which are less surely assigned, HSE06 gave a value for 7, and was 0.54 eV off on average (8% of the insulator's calculated gap), mostly too low. That missed our marks, but beat predicting no change between like cases. Against 36 measured valence offsets at insulators, HSE06 was 0.73 eV off on average (36% of their size), mostly too low. That missed our marks, but beat predicting no change between like cases. HSE06's isotropic hyperfine couplings were a median of 22% from 9 measured ones. That missed our marks, but beat predicting no change between like cases. On Al₂O₃ on Si(001): The disorder of so small a cell leaves a built-in field of about 0.7 V/nm in the film, in HSE06, which shifts its levels with depth."], "members": [{"member": "0.8 Å into the amorphous Al₂O₃ from interface 2, the lower (001) face of Si under Al₂O₃ (started beside O122)", "note": "In charge −2 the atoms ended in different forms in HSE06 and r²SCAN, so part of their difference is one of structure. A cell of twice the area moves HSE06's energy of charge 0 by -0.16 eV and −2 by +0.15 eV, so the values aren't converged to better than that.", "HSE06": -1.49, "HISS": -1.49, "r²SCAN": -2.02}, {"member": "0.2 Å into the Si from interface 2, the lower (001) face of Si under Al₂O₃ (started beside Si24)", "note": "In HSE06's charge −2 the stack has rebonded well beyond the defect, and an atom over 5 Å away has moved by over 1 Å. Its energy and levels include that rearrangement. In HSE06's charge −1 and −2 the defect's rebonding has left Si5 short of a bond, about 5 Å away and 0.5 Å into the Si from interface 2, the lower (001) face of Si under Al₂O₃. In charge −1 an unpaired electron is centred there. A carrier on such an atom counts as staying at the defect, but the place given doesn't follow it there. A cell of twice the area moves HSE06's energy of charge −2 by +0.16 eV, so the values aren't converged to better than that.", "HSE06": -1.8, "HISS": -1.88, "r²SCAN": -2.4}], "agreement": {"margin": 0.05, "all methods": {"on_each_member's_sign": {"agree": 2, "disagree": 0}, "on_each_pair's_order": {"agree": 1, "disagree": 0}}, "HISS against HSE06": {"on_each_member's_sign": {"agree": 2, "disagree": 0}, "on_each_pair's_order": {"agree": 1, "disagree": 0}, "mean_difference": -0.04, "mean_absolute_difference_as_percent_of_the_mean_size": 2.4, "mean_absolute_difference_in_changes_between_members_as_percent_of_their_mean_size": 25.8}, "r²SCAN against HSE06": {"on_each_member's_sign": {"agree": 2, "disagree": 0}, "on_each_pair's_order": {"agree": 1, "disagree": 0}, "mean_difference": -0.565, "mean_absolute_difference_as_percent_of_the_mean_size": 34.3, "mean_absolute_difference_in_changes_between_members_as_percent_of_their_mean_size": 22.6}}}, {"quantity": "the level 0/−1, in eV over the valence edge of Si", "methods_and_checks": ["Plane-wave PAW DFT, with waves that fade out about a cutoff of 510 eV and end at 561, the one k-point (¼, ¼, ¼) and 0.01 eV of Gaussian smearing. The meta-GGA r²SCAN and the screened hybrid HSE06 each relaxed all the atoms, at a fixed lattice. Each cell is a periodic stack of 200 to 350 atoms or so, and a charge's images are corrected for in a model of layered dielectrics. Each charge has the lowest form that a search found near that site with the charge kept at the defect. Where a level lies outside the stack's gap, one of its charges is only metastable, and may lie several eV over a form that gives its carrier to the bands. A layer's band edges are calculated apart, in the same functional on a k-mesh, and lined up by the potential at its inner atoms. They are the bulk material's, and lack a thin layer's confinement, though a monolayer's are those of the lone sheet. A crystal's have r²SCAN's shift from spin–orbit coupling, which nothing else has, and a glass's lie in the tails of its bands. Against 10 measured levels of dangling bonds at Si and SiC under SiO₂, HSE06 was 0.58 eV off on average (28% of the gap). That failed our check, as it did no better between like cases than predicting no change. On Si its +1/0 levels were on average 0.31 eV too low (28%), and its 0/−1 levels 0.13 eV too high (12%). On SiC those of a C adatom over a second-layer C, which may not be the measured centre, were 2.01 eV too high (62%). Against 46 measured levels of main-group defects in bulk crystals, placed in the middle of such stacks' channels, HSE06 gave a value for 43, and was 0.13 eV off on average (7% of the gap). That missed our marks, but beat predicting no change between like cases. Against 24 measured levels of transition metals placed likewise, HSE06 was 0.18 eV off on average (13% of the gap). That passed our check. Against 9 measured levels in insulators, which are less surely assigned, HSE06 gave a value for 7, and was 0.54 eV off on average (8% of the insulator's calculated gap), mostly too low. That missed our marks, but beat predicting no change between like cases. Against 36 measured valence offsets at insulators, HSE06 was 0.73 eV off on average (36% of their size), mostly too low. That missed our marks, but beat predicting no change between like cases. HSE06's isotropic hyperfine couplings were a median of 22% from 9 measured ones. That missed our marks, but beat predicting no change between like cases. On Al₂O₃ on Si(001): The disorder of so small a cell leaves a built-in field of about 0.7 V/nm in the film, in HSE06, which shifts its levels with depth."], "members": [{"member": "in charge 0, 0.6 Å into the Si from interface 2, the lower (001) face of Si under Al₂O₃; in charge −1, 0.8 Å into the amorphous Al₂O₃ from interface 2, the lower (001) face of Si under Al₂O₃ (started beside O122)", "note": "In HSE06 these two charges are never the lowest together. In charge −2 the atoms ended in different forms in HSE06 and r²SCAN, so part of their difference is one of structure. A cell of twice the area moves HSE06's energy of charge 0 by -0.16 eV and −2 by +0.15 eV, so the values aren't converged to better than that.", "HSE06": 2.09, "HISS": 2.45, "TASK": 1.74, "r²SCAN": 1.69}, {"member": "in charge 0, 1.9 Å into the Si from interface 2, the lower (001) face of Si under Al₂O₃; in charge −1, 0.2 Å into the Si from interface 2, the lower (001) face of Si under Al₂O₃ (started beside Si24)", "note": "In HSE06 these two charges are never the lowest together. In HSE06's charge −2 the stack has rebonded well beyond the defect, and an atom over 5 Å away has moved by over 1 Å. Its energy and levels include that rearrangement. In HSE06's charge −1 and −2 the defect's rebonding has left Si5 short of a bond, about 5 Å away and 0.5 Å into the Si from interface 2, the lower (001) face of Si under Al₂O₃. In charge −1 an unpaired electron is centred there. A carrier on such an atom counts as staying at the defect, but the place given doesn't follow it there. A cell of twice the area moves HSE06's energy of charge −2 by +0.16 eV, so the values aren't converged to better than that.", "HSE06": 1.32, "HISS": 1.51, "TASK": 0.83, "r²SCAN": 0.87}], "agreement": {"margin": 0.05, "HISS against HSE06": {"on_each_member's_sign": {"agree": 2, "disagree": 0}, "on_each_pair's_order": {"agree": 1, "disagree": 0}, "mean_difference": 0.275, "mean_absolute_difference_as_percent_of_the_mean_size": 16.1, "mean_absolute_difference_in_changes_between_members_as_percent_of_their_mean_size": 22.1}, "TASK against HSE06": {"on_each_member's_sign": {"agree": 2, "disagree": 0}, "on_each_pair's_order": {"agree": 1, "disagree": 0}, "mean_difference": -0.42, "mean_absolute_difference_as_percent_of_the_mean_size": 24.6, "mean_absolute_difference_in_changes_between_members_as_percent_of_their_mean_size": 18.2}, "r²SCAN against HSE06": {"on_each_member's_sign": {"agree": 2, "disagree": 0}, "on_each_pair's_order": {"agree": 1, "disagree": 0}, "mean_difference": -0.425, "mean_absolute_difference_as_percent_of_the_mean_size": 24.9, "mean_absolute_difference_in_changes_between_members_as_percent_of_their_mean_size": 6.5}}}]}